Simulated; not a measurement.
{"formula": "La5Si2As", "space_group": "I4/mcm", "property": "plasma frequency and Fermi velocity", "method": {"name": "r²SCAN", "program": "The DFT code and BoltzTraP2 26.3.1", "known_error": "In our tests on 28 metals, its plasma frequencies missed the measured ones by 13% in the median and were mostly too high, most of all in the magnets Fe and FeSn, at 1.7 and 2.6 times the measured."}, "notes": ["BoltzTraP2 interpolated the bands from 301 irreducible k-points. The sums over the Fermi surface are at 300 K, without spin–orbit coupling. The plasma frequency is Drude's, unscreened. All electrons are taken to have one mean free path λ, which isn't calculated. Correlations that make electrons heavier are left out.", "These are the figures of the magnetic order that is given, and can change much with that order.", "The remaining notes are on the crystal's structure and ground state.", "r²SCAN can give a metal moments that are too large, or that the real one lacks, and can choose the wrong order."], "values": {"plasma_frequency_eV": 2.01, "rms_fermi_velocity_1e5_m_per_s": 2.6, "resistivity_times_mean_free_path_1e-16_ohm_m2": 33.6, "lowest_plasma_frequency_eV": 1.89, "highest_plasma_frequency_eV": 2.07, "resistivity_times_mean_free_path_along_best_axis_1e-16_ohm_m2": 31.3, "resistivity_times_mean_free_path_along_worst_axis_1e-16_ohm_m2": 39.2, "spin_polarisation_of_current_percent": 27}, "structure": {"cell": {"a": 8.011, "c": 14.096}, "sites": [["La", "4c", 0, 0, 0], ["La", "16l", 0.1754, 0.6754, 0.1454], ["Si", "8h", 0.3874, 0.8874, 0], ["As", "4a", 0, 0, 0.25]], "relaxed_in": "r²SCAN", "starting_structure": "a calculated one from the Alexandria database"}, "ground_state": {"method": "r²SCAN", "program": "dft", "energy_above_hull_meV_per_atom": 43, "magnetic_order": "ferromagnetic"}, "notes_on_the_results": {"notes": ["The plasma frequency is 2.07 eV in the ab plane and 1.89 along c, with a root mean square of 2.01.", "The resistivity times λ is 31.3 × 10⁻¹⁶ Ω m² in the ab plane and 39.2 along c, with a harmonic mean of 33.6.", "The mean plasma frequency is 1.60 eV for the majority spin and 1.22 eV for the minority spin, which add in squares. In these sums the two spins have 0.45 and 0.20 states per eV and atom, with root-mean-square velocities of 2.48 and 2.83 × 10⁵ m/s. With one relaxation time, the current's spin polarisation is 27%, in favour of the majority spin."]}, "run_times": {"this_property": ["r²SCAN single point with band energies, 7 runs (16 atoms, 200 k-points, spin-polarised): from 50 s (bands at 50 k-points) to 3.0 min (bands at 148 k-points) on 16 vCPUs, summing to 14 min.", "BoltzTraP2, band interpolation and Boltzmann transport, 4 runs (16 atoms): from 5 s (18 bands, 27 irreducible k-points) to 6 s (20 bands, 301 irreducible k-points) on 4 vCPUs (AMD EPYC), summing to 22 s.", "Together these used 3.8 vCPU-hours."]}}